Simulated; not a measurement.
{"formula": "La2Ir5Ga4", "space_group": "Fmmm", "property": "Bader charges", "method": {"name": "r²SCAN, with Bader's analysis of the density", "program": "our DFT code", "known_error": "In our tests on over 100 crystals, our DFT code's and VASP's mean charges of an element differed by 0.01 e in the median, and by about 0.3 e at most, in perchlorates, where our DFT code's match a calculation with all the electrons."}, "notes": ["Sites are numbered by element in the order of the structure's list, and are given only where an element's atoms differ by 0.05 e or more.", "A Bader charge is not an oxidation state: in a salt it's usually smaller, and in an alloy it also counts how the atoms share the space.", "Our own script averages the atoms' charges, and gives any maximum of the density on a bond between two like atoms of a non-metal or metalloid to those atoms.", "Electrons between the atoms, as in an electride, count as an atom's unless the density has a maximum there.", "The values leave out spin–orbit coupling."], "values": {"mean_charges_e": {"La": 1.68, "Ir": -1.03, "Ga": 0.45}, "charges_of_unlike_sites_e": {"Ir1": -1.04, "Ir2": -0.9, "Ir3": -1.15}, "mean_basin_volumes_Å3": {"La": 21.1, "Ir": 22.1, "Ga": 13.4}}, "structure": {"cell": {"a": 5.719, "b": 9.693, "c": 14.888}, "sites": [["La", "8i", 0, 0, 0.3753], ["Ir", "4a", 0, 0, 0], ["Ir", "8e", 0.25, 0.25, 0], ["Ir", "8f", 0.25, 0.25, 0.25], ["Ga", "16m", 0, 0.1585, 0.13]], "relaxed_in": "r²SCAN", "starting_structure": "a calculated one from the Alexandria database"}, "ground_state": {"method": "r²SCAN", "program": "our DFT code", "energy_above_hull_meV_per_atom": 36, "magnetic_order": "none"}, "run_times": {"this_property": ["Our DFT code, r²SCAN single point with Bader charges (11 atoms, 448 k-points): 54 s on 4 vCPUs (AMD EPYC)."]}}